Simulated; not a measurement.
{"material": "amorphous Sn₇₄In₁₅Zn₁₁ oxide", "nominal_atomic_percent": {"In": 5.33, "O": 64.48, "Sn": 26.29, "Zn": 3.91}, "how_its_cells_were_made": "The learned potential PET-MAD-S 1.6 cooled 6 melts of about 100 atoms (starting temperature 3400 to 3800 K) at 75 to 250 K/ps, with its pressure corrected to DFT's, to 45% of their starting temperature, and then to 300 K in a few ps. VASP, in r²SCAN+rVV10 without spin, then relaxed each glass's atoms and volume at 0 K. Springs kept the hot anions from pairing. So fast a quench leaves more disorder than a real glass has, and the composition may really crystallise or unmix.", "cells": 6, "density": {"method": "The volume that VASP's r²SCAN+rVV10 gave after the learned potential's quench.", "known_error": "It was 4% from the measured density (root mean square) in 45 oxide glasses and dense films.", "g_per_cm3": 6.57}, "thermal_conductivity": {"method": "Calculated by the harmonic theory of Allen and Feldman, in r²SCAN+rVV10 without spin, by our plane-wave PAW DFT code. That relaxed each cell's atoms again at its volume, to 0.003 eV/Å, and found its force constants by perturbation theory, at 500 eV and Γ. They were interpolated to 4×4×4 wavevectors, with the long-ranged forces of the Born charges. A mode's diffusivity sums its couplings to the others by the heat flux, and we gave that sum's delta function a Gaussian's standard deviation of 1 to 1.1 meV, which is four spacings of the lower half of the modes. The modes have Bose–Einstein statistics, and the structure is frozen at every temperature. Anharmonicity, the long free paths of sound waves, any electrons' heat and a film's interfaces are left out.", "known_error": "It usually reads low, and it failed its check on films. For about 55 bulk oxide glasses at room temperature, it gave a median 0.8 of the measured value, and 0.65 to 1.1 for eight in ten. About a quarter of those were measured as diffusivities, which we multiplied by our own heat capacities. For 19 oxide and nitride films the median was 0.8 too, but that range was 0.5 to 1.6, and it predicted the changes between one laboratory's films no better than assuming none. In–Zn and In–Ga–Zn oxides read 0.45 to 0.75, and no oxide of Hf or Zr could be checked. Other temperatures are nearly unchecked, and the cold values can be much lower still, as Si₃N₄'s was at 100 K.", "numerical_tests": "In tests on three to fourteen oxide cells each, other k-points, a higher cutoff or HSE06 moved the value at 300 K by under 2%. Twice the atoms moved Al₂O₃'s by 2%, and SiO₂'s by −1 ± 8%. VASP's force constants, with our own sum, agreed within 3% in two cells.", "cautions": ["Some of these results are doubtful; see the notes after them."], "at_300_k_w_per_m_k": 0.815, "its_standard_error_over_the_cells": 0.01, "by_cell_at_300_k_w_per_m_k": {"1": 0.83, "2": 0.806, "3": 0.837, "4": 0.75, "5": 0.833, "6": 0.834}, "thermal_diffusivity_at_300_k_mm2_per_s": 0.327, "by_temperature_w_per_m_k": {"100 K": 0.438, "150 K": 0.586, "200 K": 0.69, "250 K": 0.763, "300 K": 0.815, "400 K": 0.878, "500 K": 0.913, "600 K": 0.934}, "notes_on_the_results": {"cautions": ["In cell 3, the Bragg reflections are near or over our limit for a glass, so there may be some crystalline order."]}}, "minimum_thermal_conductivity": {"method": "Cahill and Pohl's formula, for comparison, with the speeds of sound from Voigt's averages of VASP's r²SCAN+rVV10 elastic constants. For those a learned potential proposed how the ions follow a strain.", "known_error": "For about 75 oxides and nitrides, the value at 300 K was a median 1.0 times the measured one, and 0.7 to 1.6 for eight in ten. Such cells' Young's moduli average about a fifth under the measured ones, so the speeds are probably a tenth low.", "longitudinal_and_transverse_speeds_km_per_s": [5.21, 2.66], "at_300_k_w_per_m_k": 0.96, "at_high_temperature_w_per_m_k": 1.1}, "thermodynamics": {"method": "Our harmonic sums over the same r²SCAN+rVV10 modes of our DFT code, at constant volume.", "known_error": "They weren't checked against measurements. They leave out anharmonicity, expansion, the glass transition and the configurational entropy.", "heat_capacity_j_per_g_k": {"100 K": 0.161, "150 K": 0.239, "200 K": 0.3, "250 K": 0.345, "300 K": 0.379, "400 K": 0.421, "500 K": 0.445, "600 K": 0.46}, "vibrational_entropy_at_300_k_j_per_k_and_mole_of_atoms": 20.3, "zero_point_energy_mev_per_atom": 66.8}, "vibrations": {"method": "Our sums over the same harmonic r²SCAN+rVV10 modes and Allen–Feldman diffusivities of our DFT code, with the cells pooled. A participation ratio is 1 where all atoms share a mode's energy equally.", "known_error": "They weren't checked against measurements. In four cells of various glasses, VASP's wavenumbers agreed within about 5 cm⁻¹ (root mean square). So small a cell describes the lowest band poorly, and overstates a localised mode's participation ratio.", "columns": ["per cent of the modes", "their mean diffusivity in mm²/s", "per cent of the conductivity at 300 K", "their mean participation ratio at Γ", "per cent of the infrared intensity at Γ, by the Born charges of every cell"], "by_wavenumber_per_cm": {"0 to 50": [1.6, 0.892, 5.8, 0.13, 0.3], "50 to 100": [7.5, 0.515, 15.2, 0.27, 1.1], "100 to 150": [10.5, 0.425, 17.4, 0.31, 2.1], "150 to 200": [9.8, 0.393, 14.5, 0.37, 4.2], "200 to 250": [9.1, 0.315, 10.5, 0.39, 6.1], "250 to 300": [8.2, 0.259, 7.4, 0.38, 8.5], "300 to 350": [6.6, 0.214, 4.6, 0.32, 9.2], "350 to 400": [5.6, 0.215, 3.7, 0.27, 9.6], "400 to 450": [5.9, 0.23, 3.9, 0.26, 11.9], "450 to 500": [6.3, 0.269, 4.5, 0.26, 12.4], "500 to 550": [6.3, 0.273, 4.2, 0.27, 11.3], "550 to 600": [5.8, 0.254, 3.3, 0.27, 7.7], "600 to 650": [5.2, 0.228, 2.4, 0.22, 5.9], "650 to 700": [4.8, 0.194, 1.7, 0.18, 4.9], "700 to 750": [3.8, 0.12, 0.7, 0.12, 2.3], "750 to 800": [2.5, 0.053, 0.2, 0.07, 1.8], "800 to 850": [0.5, 0.03, 0.0, 0.02, 0.5], "850 to 900": [0.1, 0.007, 0.0, 0.01, 0.2]}}, "dielectric_response": {"method": "Perturbation theory in r²SCAN+rVV10 by our DFT code, on a shifted 2×2×2 mesh, with the ions' part from the harmonic modes at Γ. One soft mode can dominate that part in a cell, so these are medians over every cell.", "known_error": "These weren't themselves checked against measurements. In 356 oxide cells both constants were a median 2% above those of a method in VASP, whose static constant erred by about 25% against measured oxides. That one was 1.6 to 1.8 times too high for five of nine films with much La or Zr, and only 0.4 to 0.6 of the four highest measured constants, those of Nb₂O₅, SrTa₂O₆, LaLuO₃ and a bismuth borate.", "electronic_dielectric_constant": 4.34, "static_dielectric_constant": 15.6, "mean_born_charges_e": {"In": 3.37, "O": -2.09, "Sn": 4.1, "Zn": 2.29}}, "notes_on_the_results": {"remarks": ["1 of the 6 melts showed Bragg peaks at first, and ended amorphous only when cooled again, faster."]}, "run_times": ["r²SCAN+rVV10 relaxation, perturbation theory with a field and Allen–Feldman sums in our DFT code, 6 runs (99 to 101 atoms): 575 to 703 s each on 16 vCPUs (AMD EPYC)."]}